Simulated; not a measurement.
{"material": "amorphous Si₇₈La₂₂ oxide", "family": "silicate glasses and oxynitrides", "design": {"base": "Si", "second": "La", "second_percent": 22, "third": null, "third_percent": 0, "fourth": null, "fourth_percent": 0, "nitrogen": 0}, "nominal_atomic_percent": {"La": 7.61, "O": 65.4, "Si": 26.99}, "method": "One cell of this glass, which learned potentials quenched from the melt and DFT then relaxed. One cell's values scatter about the glass's. Springs kept the hot anions from pairing. So fast a quench leaves more disorder than a real glass has, and the composition may really crystallise or unmix. VASP then calculated the cells in r²SCAN+rVV10 at one k-point, without spin. A cell counts as relaxed if no force is over 0.15 eV/Å. A learned potential proposes how the ions follow a strain or a field, and directions in which it slides are pinned. That can leave one cell's modulus a fifth too high. The moduli are Voigt's averages, an upper bound. Neighbours are counted within 1.32 times the cation's usual distance to its three nearest anions, and their means are over the cations. The mean bond length averages each kind of bond's median. The formation energy is from the elements' crystals and molecules, whose runs had their own cutoff and k-meshes, with no correction. The electrons' responses are plain r²SCAN's. The spectrum is of independent electrons on a finer mesh, with the empty bands raised by HSE06's shift. Tauc's line is fitted where α is 30,000 to 200,000 per cm, and no gap is given where it ends well below the cells' lowest transitions. The index is at 633 nm, from ε∞ in a finite field, with that spectrum's dispersion.", "check_against_measurements": {"summary": "Against measurements on dense films and bulk glasses of oxides and oxynitrides, this method's mean error, and its root-mean-square error in a change, were: density 1% low and 5% (45 cases); Young's modulus 18% low and 21% (29 cases); index 1% high and 3% (34 cases); dielectric constant κ 3% low and 37% (76 cases); Tauc gap 13% low and 23% (31 cases, and 1 with no value). Over amorphous materials of all sorts, they were 1% high and 2% for 50 bond lengths, and 1% high and 13% for 53 coordination numbers. No formation energy or thermal conductivity was compared.", "properties": {"density": {"bar": "met", "least_change_taken_as_resolved": "12%"}, "Young's modulus": {"bar": "missed, with an error in a change of 21% (23% among films), against a bar of 11% and 64% for predicting no change", "least_change_taken_as_resolved": "26%"}, "refractive index": {"bar": "missed, with an error in a change of 4.1% among films, against a bar of 3.5% and 19% for predicting no change", "least_change_taken_as_resolved": "7%"}, "dielectric constant κ": {"bar": "missed, with an error in a change of 37% (45% among films), against a bar of 15% and 90% for predicting no change", "least_change_taken_as_resolved": "57%"}, "Tauc gap": {"bar": "missed, with an error in a change of 23%, against a bar of 9% and 39% for predicting no change", "least_change_taken_as_resolved": "26%"}, "mean bond length": {"bar": "missed, with an error in a change of 2.7% among films, against a bar of 2% and 22% for predicting no change", "least_change_taken_as_resolved": "4%"}, "mean coordination number": {"bar": "missed, with an error in a change of 13% (15% among films), against a bar of 10% and 69% for predicting no change", "least_change_taken_as_resolved": "17%"}}}, "atoms_in_the_cell": {"La": 8, "O": 68, "Si": 28}, "density_g_per_cm3": 3.394, "youngs_modulus_gpa": 66.843, "mean_coordination": 4.694, "mean_bond_length_angstrom": 1.926, "formation_energy_ev_per_atom": -3.157, "bulk_modulus_gpa": 47.684, "shear_modulus_gpa": 26.392, "failures": [], "structure_from_the_learned_potential": {"cubic_cell_side_angstrom": 11.354, "positions_angstrom": {"La": [[11.025, 8.519, 7.345], [7.341, 9.747, 2.865], [3.198, 4.967, 1.045], [11.059, 10.952, 3.283], [5.918, 2.491, 3.658], [5.466, 6.483, 8.815], [7.113, 5.619, 1.237], [1.625, 7.957, 2.34]], "O": [[1.52, 6.792, 0.275], [7.206, 4.517, 7.834], [11.219, 3.76, 10.997], [9.575, 1.647, 4.731], [6.239, 7.844, 7.108], [6.177, 8.102, 1.73], [2.079, 0.827, 6.672], [5.456, 10.436, 10.657], [1.486, 8.017, 9.182], [0.539, 1.732, 1.281], [5.85, 9.805, 5.129], [9.606, 7.807, 8.939], [11.347, 10.471, 8.319], [7.171, 3.106, 5.432], [9.66, 5.955, 10.988], [2.819, 1.528, 2.733], [1.74, 3.9, 2.361], [0.348, 5.774, 9.366], [2.228, 9.522, 7.345], [10.739, 10.224, 10.886], [5.484, 5.061, 5.935], [2.836, 3.334, 10.449], [6.648, 0.342, 8.694], [2.346, 3.368, 5.67], [9.105, 11.338, 9.136], [0.59, 6.271, 3.363], [8.184, 0.2, 6.558], [10.572, 4.228, 4.581], [11.291, 1.251, 10.046], [7.317, 0.607, 3.905], [4.632, 10.942, 3.089], [9.06, 10.581, 1.606], [8.367, 6.43, 3.021], [7.045, 1.088, 11.309], [9.21, 10.409, 4.478], [0.634, 10.189, 5.426], [0.505, 2.003, 3.827], [3.294, 5.655, 4.775], [7.64, 3.491, 10.355], [4.088, 8.227, 8.865], [5.022, 6.457, 0.112], [10.111, 6.862, 5.119], [3.518, 0.076, 0.753], [5.073, 3.603, 0.406], [4.618, 3.944, 9.017], [7.981, 5.617, 5.596], [7.478, 3.221, 1.647], [3.798, 8.863, 0.558], [8.93, 8.375, 0.143], [7.388, 6.715, 10.177], [3.745, 7.008, 2.258], [4.938, 1.09, 5.212], [0.047, 2.456, 6.413], [4.796, 1.51, 10.026], [3.061, 5.19, 7.439], [1.982, 10.369, 2.66], [7.756, 8.145, 4.908], [10.975, 8.999, 1.832], [2.844, 5.679, 9.768], [8.391, 2.249, 8.108], [2.838, 10.266, 9.865], [9.436, 2.016, 0.361], [5.317, 7.327, 4.623], [1.943, 3.067, 8.2], [9.639, 4.347, 8.897], [3.273, 10.345, 5.208], [0.958, 5.689, 5.933], [5.426, 4.947, 3.249]], "Si": [[10.665, 11.166, 9.568], [10.547, 4.927, 10.097], [4.702, 10.952, 4.789], [1.64, 2.376, 6.779], [8.101, 0.672, 8.088], [8.542, 6.72, 4.573], [1.549, 6.627, 10.05], [4.449, 3.023, 10.413], [4.904, 5.764, 4.546], [2.443, 4.978, 5.967], [3.204, 11.341, 2.333], [1.998, 10.636, 6.159], [6.042, 0.507, 10.173], [9.916, 9.521, 0.728], [10.811, 2.67, 4.926], [7.875, 2.45, 0.305], [10.994, 2.185, 11.332], [8.886, 7.281, 10.27], [2.75, 9.037, 8.799], [1.437, 2.387, 2.519], [6.234, 8.256, 5.603], [4.747, 7.665, 1.163], [2.943, 4.226, 8.863], [3.903, 10.248, 11.082], [8.5, 0.426, 4.988], [11.254, 5.732, 4.666], [6.998, 4.486, 6.177], [8.19, 3.659, 8.817]]}}, "structure_relaxed_by_dft": {"cubic_cell_side_angstrom": 11.346, "positions_angstrom": {"La": [[11.012, 8.487, 7.334], [7.336, 9.747, 2.858], [3.193, 4.98, 1.039], [11.033, 10.976, 3.281], [5.916, 2.5, 3.67], [5.466, 6.488, 8.827], [7.106, 5.588, 1.229], [1.608, 7.972, 2.318]], "O": [[1.51, 6.789, 0.265], [7.182, 4.503, 7.84], [11.225, 3.749, 10.969], [9.577, 1.636, 4.715], [6.24, 7.841, 7.106], [6.165, 8.112, 1.742], [2.064, 0.819, 6.656], [5.445, 10.426, 10.651], [1.489, 8.015, 9.17], [0.559, 1.735, 1.282], [5.853, 9.801, 5.12], [9.599, 7.786, 8.936], [11.344, 10.442, 8.294], [7.198, 3.102, 5.433], [9.688, 5.956, 10.991], [2.831, 1.538, 2.745], [1.756, 3.914, 2.377], [0.366, 5.764, 9.336], [2.239, 9.512, 7.331], [10.743, 10.194, 10.868], [5.467, 5.028, 5.912], [2.837, 3.335, 10.45], [6.646, 0.339, 8.686], [2.328, 3.369, 5.663], [9.108, 11.32, 9.13], [0.599, 6.286, 3.372], [8.178, 0.206, 6.554], [10.556, 4.229, 4.567], [11.305, 1.23, 10.034], [7.303, 0.612, 3.901], [4.629, 10.938, 3.082], [9.048, 10.602, 1.59], [8.353, 6.372, 3.028], [7.054, 1.075, 11.3], [9.192, 10.4, 4.474], [0.637, 10.158, 5.402], [0.511, 2.009, 3.828], [3.274, 5.668, 4.778], [7.649, 3.486, 10.362], [4.087, 8.237, 8.887], [5.018, 6.467, 0.113], [10.092, 6.85, 5.117], [3.514, 0.093, 0.749], [5.075, 3.621, 0.412], [4.624, 3.942, 9.012], [7.967, 5.624, 5.628], [7.479, 3.196, 1.653], [3.782, 8.869, 0.566], [8.913, 8.374, 0.146], [7.395, 6.67, 10.192], [3.733, 7.011, 2.262], [4.931, 1.095, 5.212], [0.035, 2.459, 6.415], [4.799, 1.514, 10.032], [3.055, 5.192, 7.436], [1.971, 10.378, 2.656], [7.744, 8.129, 4.888], [10.944, 9.006, 1.846], [2.856, 5.678, 9.761], [8.403, 2.246, 8.117], [2.814, 10.276, 9.858], [9.451, 2.004, 0.359], [5.31, 7.318, 4.623], [1.951, 3.057, 8.198], [9.627, 4.371, 8.882], [3.277, 10.335, 5.202], [0.938, 5.691, 5.944], [5.394, 4.937, 3.233]], "Si": [[10.671, 11.14, 9.552], [10.555, 4.926, 10.08], [4.705, 10.946, 4.784], [1.631, 2.37, 6.776], [8.103, 0.67, 8.087], [8.524, 6.7, 4.574], [1.557, 6.624, 10.029], [4.451, 3.029, 10.412], [4.881, 5.76, 4.537], [2.427, 4.981, 5.967], [3.202, 11.344, 2.329], [1.994, 10.619, 6.145], [6.041, 0.502, 10.164], [9.899, 9.527, 0.723], [10.8, 2.672, 4.922], [7.891, 2.432, 0.308], [11.011, 2.174, 11.314], [8.885, 7.267, 10.275], [2.747, 9.042, 8.791], [1.448, 2.399, 2.525], [6.231, 8.252, 5.598], [4.736, 7.671, 1.169], [2.947, 4.221, 8.855], [3.886, 10.251, 11.069], [8.488, 0.43, 4.985], [11.243, 5.731, 4.663], [6.986, 4.476, 6.183], [8.187, 3.66, 8.816]]}}, "run_times": ["melt and quench on the learned potential PET-MAD-S 1.6, 2 runs (101 atoms): 6,227 to 6,535 s each on 4 vCPUs (Intel Xeon).", "r²SCAN+rVV10 relaxation in VASP, 6 runs (101 to 104 atoms): 324 to 474 s each on 16 vCPUs (AMD EPYC, Intel Xeon).", "r²SCAN response to a field in VASP, 4 runs (101 to 104 atoms): 1,064 to 2,120 s each on 16 vCPUs (AMD EPYC, Intel Xeon).", "r²SCAN response to a field in VASP (again, by damped steps, as the Born charges had missed their sum rule), 2 runs (101 atoms): 1,670 to 1,953 s each on 16 vCPUs (AMD EPYC).", "r²SCAN+rVV10 force constants in VASP, 4 runs (101 to 104 atoms): 430 to 1,090 s each on 16 vCPUs (AMD EPYC, Intel Xeon).", "r²SCAN+rVV10 elastic constants in VASP, 6 runs (101 to 104 atoms): 887 to 1,551 s each on 16 vCPUs (AMD EPYC, Intel Xeon).", "HSE06 levels in VASP, 4 runs (101 to 104 atoms): 192 to 253 s each on 16 vCPUs (Intel Xeon).", "r²SCAN optical spectrum in VASP, 4 runs (101 to 104 atoms): 637 to 1,212 s each on 16 vCPUs (AMD EPYC).", "melt and quench on the learned potential PET-MAD-S 1.6 (with VASP's single points, to correct its pressure), 4 runs (104 atoms): 5,737 to 8,808 s each on 4 vCPUs (AMD EPYC)."]}